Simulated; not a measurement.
{"formula": "Mg6Ge2Si", "space_group": "Immm", "property": "Bader charges", "method": {"name": "r²SCAN, with Bader's analysis of the density", "program": "our DFT code", "known_error": "In our tests on over 100 crystals, our DFT code's and VASP's mean charges of an element differed by 0.01 e in the median, and by about 0.3 e at most, in perchlorates, where our DFT code's match a calculation with all the electrons."}, "notes": ["A Bader charge is not an oxidation state: in a salt it's usually smaller, and in an alloy it also counts how the atoms share the space.", "Our own script averages the atoms' charges, and gives any maximum of the density on a bond between two like atoms of a non-metal or metalloid to those atoms."], "caution": "The crystal's structure or ground state is in some doubt; see the notes after the results.", "structure": {"cell": {"a": 4.495, "b": 6.357, "c": 13.485}, "sites": [["Mg", "4g", 0, 0.2509, 0], ["Mg", "8l", 0, 0.2495, 0.3338], ["Ge", "4i", 0, 0, 0.1667], ["Si", "2c", 0.5, 0.5, 0]], "relaxed_in": "r²SCAN", "starting_structure": "a calculated one from the Materials Project"}, "values": {"mean_charges_e": {"Mg": 1.55, "Ge": -3.09, "Si": -3.14}, "mean_basin_volumes_Å3": {"Mg": 7.2, "Ge": 49.7, "Si": 49.8}}, "ground_state": {"method": "r²SCAN", "program": "our DFT code", "energy_above_hull_meV_per_atom": 0, "magnetic_order": "none"}, "notes_on_the_results": {"notes": ["The remaining notes are on the crystal's structure and ground state.", "In r²SCAN, a gap as narrow as this crystal's is often half the real one, or less."]}, "run_times": {"this_property": ["Our DFT code, r²SCAN single point with Bader charges (9 atoms, 192 k-points): 14 s on 4 vCPUs (AMD EPYC)."]}}